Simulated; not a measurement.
{"formula": "WMn2B4", "space_group": "Immm", "property": "magnetic moments under pressure", "method": {"name": "r²SCAN, from cells of slightly less and more volume with the shape and atoms relaxed, at 0 K", "program": "dft", "known_error": "In our tests of r²SCAN on three strongly magnetic metals, the net moment's fall with pressure was within 12% of the measured one in two of them, but three times too small in YFe₂, and in 29 crystals whose d ln m/d ln V was 1 or more, another meta-GGA found no magnetic order in half, and typically differed by a factor of two in the rest."}, "notes": ["The values leave out spin–orbit coupling.", "The remaining notes are on the crystal's structure and ground state.", "r²SCAN can give a metal moments that are too large, or that the real one lacks, and can choose the wrong order."], "structure": {"cell": {"a": 3.008, "b": 3.087, "c": 12.868}, "sites": [["W", "2a", 0, 0, 0], ["Mn", "4j", 0.5, 0, 0.1866], ["B", "4i", 0, 0, 0.4287], ["B", "4j", 0.5, 0, 0.3539]], "relaxed_in": "r²SCAN", "starting_structure": "a calculated one from the Materials Project"}, "values": {"log_moment_slope_with_log_volume": 1.89, "hydrostatic_bulk_modulus_GPa": 271}, "ground_state": {"method": "r²SCAN", "program": "dft", "energy_above_hull_meV_per_atom": 37, "magnetic_order": "ferromagnetic"}, "notes_on_the_results": {"notes": ["With 2% less and more volume (steps of 0.02 in ln V), and the shape and atoms relaxed, in the same magnetic order, the pressure changes by +5.75 and −5.11 GPa, which is a bulk modulus of 271 GPa. Each 1% of volume changes a by 0.29%, b by 0.38% and c by 0.33%.", "The integral of the spin density's size, which is 0.74 μB per atom, changes by −3.54% when squeezed and by +4.00% when stretched, so d ln m/d ln V is 1.89. The net moment changes by −0.115 and +0.138 μB per formula unit."]}, "run_times": {"this_property": ["r²SCAN relaxation in a fixed cell, 6 runs (7 atoms, 1,600 k-points, spin-polarised): from 11 s (3 steps) to 25 s (4 steps) on 16 vCPUs, summing to 98 s."]}}